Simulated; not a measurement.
{"formula": "TiNi", "space_group": "Pm-3m", "property": "a structure, formation energy and energy above competing phases from up to four learned potentials", "method": {"name": "a look by learned potentials, starting from the crystal as relaxed in r²SCAN", "program": "UPET 0.3.1; MACE 0.3.16; ASE 3.30", "run_in": "the learned potential PET-OMATPES", "as_run": ["Learned potentials relaxed the crystal again, with its symmetry kept, so the structure and all values here come from their relaxations and not from DFT's. They give no moments and no gap. This is PET-OMATPES's structure."], "in_general": "Up to four learned potentials, and not DFT, relax the crystal, its elements and its likeliest competing phases: PET-MAD 1.6 and PET-OMATPES, which learned r²SCAN, and PET-OMat and MACE-MPA-0, which learned PBE. The first that suits it gives the values. None has dispersion or tells magnetic orders apart. For nine in ten dense, nonmagnetic crystals, volume was within 1% of r²SCAN's, and energy above competing phases within 25 meV per atom. ASE relaxes each structure, and our own scripts compare their energies. A gas is taken as a solid, with a fixed correction to r²SCAN's gas in the potentials that learned that functional."}, "notes": ["potential | learned from | space group | volume (Å³ per atom) | formation energy (eV per atom) | height above the lowest mixture (meV per atom) | height above the formula's lowest other listed structure (meV per atom)", "Fixed settings of the potentials' relaxations of a crystal and its competing phases, unless a run says otherwise: BFGS moves the atoms and the cell together, in steps of up to 0.15 Å, until the forces are under 0.003 eV/Å or ten energies in a row lie within 0.04 meV per atom. It stops after 300 steps, or fewer in a cell of over 20 atoms, and has then settled only if its energy moved by under 2 meV per atom in the last fifth of those steps."], "structure": {"cell": {"a": 2.988}, "sites": [["Ti", "1a", 0, 0, 0], ["Ni", "1b", 0.5, 0.5, 0.5]], "relaxed_in": "r²SCAN", "starting_structure": "a calculated one from the Materials Project"}, "values": {"volume_in_a_learned_potential_at_its_own_relaxed_structure_in_Å³_per_atom": 13.35, "formation_energy_in_a_learned_potential_at_its_own_relaxed_structures_in_eV_per_atom": -0.334, "energy_above_competing_phases_in_a_learned_potential_at_its_own_relaxed_structures_in_meV_per_atom": 68}, "notes_on_the_results": {"notes": ["Learned potentials relaxed the crystal again, with its symmetry kept, so the structure and all values here come from their relaxations and not from DFT's. They give no moments and no gap. This is PET-OMATPES's structure.", "Relaxed TiNi: space group Pm-3m, 2 atoms in the primitive cell, 13.35 Å³ per atom, 6.63 g/cm³", "{\"group\": \"Pm-3m\", \"cell\": {\"a\": 2.989}, \"sites\": [[\"Ti\", \"1a\", 0, 0, 0], [\"Ni\", \"1b\", 0.5, 0.5, 0.5]]}", "Neighbours: Ti has 8 Ni at 2.59 Å and 6 Ti at 2.99 Å. Ni has 8 Ti at 2.59 Å and 6 Ni at 2.99 Å.", "PET-OMATPES | r²SCAN | Pm-3m | 13.35 | −0.334 | 41 | 68", "PET-OMat | PBE | Pm-3m | 13.56 | −0.357 | 38 | 42", "MACE-MPA-0 | PBE | Pm-3m | 13.72 | −0.352 | 30 | 38", "Each potential's energies are on its own scale. It relaxed the elements too, and the listed phases that were likeliest to compete: 16 compounds of other formulas and 4 other structures of this formula. In PET-OMATPES the energy above these competing phases is 68 meV per atom, which is the height above the lowest other listed structure.", "PET-MAD is left out, since it learned from calculations without spin. Given the above, the following numbers count as no result, and can be far off. PET-MAD, which took no step, gave a volume of 13.34 Å³ per atom, a formation energy of −0.396 eV per atom, a height of 59 meV per atom above the lowest mixture and a height of 72 meV per atom above the formula's lowest other listed structure.", "In PET-OMATPES, the lowest mixture is 70% Ti₃Ni₄ (from the Materials Project, space group R-3) and 30% Ti₂Ni (from the Materials Project, space group Fd-3m), by atoms. In PET-OMat, it is 72% Ti₇Ni₆ (from OQMD, space group R-3m) and 28% Ti₂Ni₃ (structure by analogy, space group Cmcm), by atoms. In MACE-MPA-0, it is 65% Ti₇Ni₁₀ (structure by analogy, space group Cmce) and 35% Ti₂Ni (structure by analogy, space group I4/mmm), by atoms. In PET-MAD, it is 70% Ti₇Ni₆ (from OQMD, space group R-3m) and 30% Ti₇Ni₁₀ (structure by analogy, space group Cmce), by atoms. In PET-OMATPES, PET-OMat and PET-MAD, the formula's lowest other listed structure is TiNi (from the Materials Project, space group P2_1/m). In MACE-MPA-0, it is TiNi (from the Materials Project, space group Cmcm, relaxed from P2_1/m).", "Relaxing the crystal took 2 steps in PET-OMATPES (from PET-OMat's result), 2 steps in PET-OMat and 3 steps in MACE-MPA-0."]}, "run_times": {"this_calculation": ["The learned potentials MACE-MPA-0, PET-MAD, PET-OMat and PET-OMATPES, relaxation in each, 24 runs: from 15 s (2 atoms) to 49 s (40 atoms) on 4 vCPUs (AMD EPYC), summing to 13 min."]}}